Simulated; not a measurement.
{"formula": "Cs2HfF6", "space_group": "P-3m1", "property": "large polarons", "method": {"name": "r²SCAN, by Fröhlich's model and Feynman's solution of it, from the band masses, the Born charges and the vibrations at Γ", "program": "dft", "known_error": "In our tests on six simple semiconductors and halides, the electrons' coupling lay within 20% of the value that follows from measurements in five (listed by Devreese, arXiv:cond-mat/0004497) and was half of it in CuCl (whose measured phonon we took from memory), and holes, edges of d or f bands and compounds of Pb, Bi or Po weren't tested."}, "notes": ["Spin–orbit coupling is left out. Where an edge is made of the levels of Hf, other than s levels, it can change that carrier's mass severalfold, and the other values change with the mass.", "Masses are in electron masses, at the polar phonons' energy from each band edge, and α is the Fröhlich coupling. The model leaves out short-range forces, which can trap a carrier whatever its α.", "Here k is in the reciprocal vectors of the cell that is given.", "The remaining notes are on the crystal's structure and ground state.", "The gap of a halide in r²SCAN is typically 25 to 35% too narrow, by our tests."], "caution": "The crystal's structure or ground state is in some doubt; see the notes after the results.", "values": {"electron_frohlich_coupling": 6.17, "electron_polaron_binding_meV": null, "electron_polaron_mass_m_e": null, "hole_frohlich_coupling": null, "hole_polaron_binding_meV": null, "hole_polaron_mass_m_e": null, "mean_longitudinal_polar_phonon_meV": 30}, "structure": {"cell": {"a": 6.382, "c": 4.982}, "sites": [["Cs", "2d", "1/3", "2/3", 0.3033], ["Hf", "1a", 0, 0, 0], ["F", "6i", 0.1514, 0.8486, 0.7778]], "relaxed_in": "r²SCAN", "starting_structure": "a measured one from the Crystallography Open Database"}, "ground_state": {"method": "r²SCAN", "program": "dft", "energy_above_hull_meV_per_atom": 0, "magnetic_order": "none"}, "notes_on_the_results": {"notes": ["ε∞ is 2.23 and ε₀ is 7.28, and 1/ε∞ − 1/ε₀, as a mean over directions, is 0.310. The longitudinal polar modes that screen most lie between 12 and 66 meV. One mean stands for them only roughly.", "Electrons, at Γ: the conductivity mass is 0.77, and α uses ⟨√m⟩² = 0.77. Summed over the polar modes, α is 6.17, and with a mean phonon of 30 meV the length √(ħ/2mω) is 12.9 Å. The polaron is bound by 205 meV, and its mass is 5.9. The polaron's binding and mass count as no value, since so strongly coupled a carrier may well trap itself and hop, which a large polaron's model doesn't describe.", "Holes, at a point near k = (0.06, 0.06, 0): their bands are flat in some direction, so they have no mass, and the model doesn't apply.", "The remaining notes are on the crystal's structure and ground state.", "Learned potentials relaxed some other structures of this formula and put them higher, and DFT didn't calculate them, so one may still be lower."]}, "run_times": {"this_property": ["r²SCAN DFPT Γ-point phonons, permittivity and Born charges with their ground state (9 atoms, 60 k-points, further k-points of its own for the field's response): 32 s on 4 vCPUs (AMD EPYC).", "r²SCAN single point with band energies, 4 runs (9 atoms, 60 k-points): from 4 s (bands at 1 k-point) to 7 s (bands at 56 k-points) on 4 vCPUs (AMD EPYC), summing to 19 s.", "r²SCAN single point with band energies (9 atoms, 60 k-points, bands at 197 k-points): 6 s on 16 vCPUs (AMD EPYC).", "Together these used 5.0 vCPU-minutes."]}}